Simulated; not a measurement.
{"property": "binding energies and charge levels of a defect pair", "host": "SiGe, ordered as zinc blende (the real alloy is random)", "formula": "SiGe", "space_group": "F-43m", "defect": "C on a site of Si next to Sb on a site of Si", "symbol": "C_Si–Sb_Si", "method": "The defects' values and the gaps are calculated by DFT, and not measured. The main ones are the hybrid HSE06's, with r²SCAN's beside them where those were obtained. The program is the DFT code, a plane-wave PAW code, at 420 eV, with one mean-value k-point in each supercell. In every functional the cell is held at r²SCAN's lattice, and the host's sites and the distances between them are r²SCAN's. At each charge r²SCAN relaxed many starts in the small cell (sites, bonds made or broken, spins and random moves), and the best of those in the main cell. HSE06 then relaxed the best few at the charges that might be stable, with further starts where a carrier might settle on one atom. In the main cell the lowest states' energies add r²SCAN's change from that k-point to a 2×2×2 mesh. Charged cells have Kumagai and Oba's correction (Phys. Rev. B 89, 195205), by our own code, with the static permittivity. Band edges are the perfect crystal's in the same functional, a hybrid's from a coarse mesh plus r²SCAN's change to a fine one, and they aren't shifted to the measured gap. As a check of the size, r²SCAN's lowest structures were relaxed again in the large cell. There is no spin–orbit coupling, dispersion term or vibrational energy. Each run's spin is collinear and fixed. Open shells with no net spin were tried only on dangling bonds in a covalent crystal, or where some moments had turned over by themselves. Holes on separate anions were mostly tried only with parallel spins, so their net spin is undecided.", "known_error": "Against 60 measured levels of pairs, most of them in Si and none a deep one in an oxide, this method's HSE06 missed by 0.09 eV on average and by at most 0.42, so close levels or spins may be in the wrong order, and 14 of the 60 came out metastable or at or beyond a band's edge. Against 18 measured binding energies HSE06 missed by 0.21 eV on average and by at most 0.74, nearly always binding too strongly. Other functionals' values weren't checked against measurements. Levels in wide-gap oxides and nitrides are probably less sure, since they move with the share of exact exchange. The large cell moved about 95% of r²SCAN's levels and bindings by 0.09 eV or less, though it tends to move a layered host's further. Searching 61 defects again, with three times the random moves, found a lower state in HSE06 for 5 of them, by 0.2 to 0.5 eV, and at 7 of 183 stable charges.", "definitions": "The two parts are nearest neighbours of their kinds of site, and an interstitial lies beside its partner or on an atom beside it. A binding energy is the separate parts' energy less the pair's, so it's positive where they attract. At a fixed charge the parts share it in the cheapest way that their counted states allow, which may leave a hole (h⁺) or an electron (e⁻) to the crystal. At a given Fermi level each has its own stable charge, and electrons come and go at that level. A neutral defect is the lowest of its neutral state and its charged ones with their carriers given to the crystal, at the band's edge or self-trapped. Each charge has the lowest sites, shape and spin that were found for it, so a level may join states on unlike sites. Levels are thermodynamic. Stable charges, structures and unlabelled values are HSE06's. A level at or just beyond an edge is of a localised state, and may lie inside the real gap, above all where HSE06's is too narrow. Another functional's values are for the same charges, from its own valence band, and may lie outside its own gap. They're left out where no such state was obtained in it, or its lowest isn't counted. A state isn't counted if a carrier has over 30% of its weight spread on the far half of the atoms, so shallow, hydrogen-like levels are missing, and such a donor or acceptor shows as charged across the gap. Nor is one in which the host breaks down at an extreme charge, by joining its anions with more holes than the parts bring or by further atoms leaving their sites, though most that have a milder charge's shape do count, as do most pairs with v_O at +2. Such states weren't searched in full. A state's energy is its cell's less the perfect cell's, with its electrons exchanged at the valence band's top and no reservoir for its atoms. Its nearest atoms are in Å from its middle. An atom's moment is the spin in its share of the cell, which can be a neighbour's dangling bond's. A small v is a vacancy.", "notes_with_values_in_HSE06_unless_they_name_another_method": ["Some of these results are doubtful; see the notes after them."], "band_gap_eV": {"HSE06": 1.1, "r2SCAN": 0.77}, "binding_energies": {"at_fixed_charge": [{"reaction": "C_Si(0) + Sb_Si(+1) → C_Si–Sb_Si(+1)", "binding_eV": {"HSE06": 0.08, "r2SCAN": 0.09, "r2SCAN_in_the_large_cell": 0.07}}], "by_fermi_level_in_HSE06": [{"fermi_level": "the valence band's top", "reaction": "C_Si(0) + Sb_Si(+1) → C_Si–Sb_Si(+1)", "binding_eV": {"HSE06": 0.08}}, {"fermi_level": "mid-gap", "reaction": "C_Si(0) + Sb_Si(+1) → C_Si–Sb_Si(+1)", "binding_eV": {"HSE06": 0.08}}, {"fermi_level": "the conduction band's bottom", "reaction": "C_Si(0) + Sb_Si(+1) → C_Si–Sb_Si(+1)", "binding_eV": {"HSE06": 0.08}}], "between_neutral_defects_in_HSE06": {"binding_eV": {"HSE06": 0.08}, "with_their_carriers_in_the_crystal": ["C_Si–Sb_Si(+1)", "Sb_Si(+1)"]}, "further_apart_in_r2SCAN": {"charge": 1, "about": "Some pairings beyond nearest neighbours, on the nearest pair's kinds of site, each relaxed once at its spin, with no search. A negative energy means that it's bound more strongly.", "pairings": [{"sites_apart_Å": 5.55, "energy_above_the_nearest_pair_eV": {"r2SCAN": 0.06}}]}}, "stable_charges_in_HSE06": [1], "charge_transition_levels": [], "parts_alone": {"C_Si": {"stable_charges_in_HSE06": [0], "charge_transition_levels": []}, "Sb_Si": {"stable_charges_in_HSE06": [1], "charge_transition_levels": []}}, "states": [{"method": "HSE06, with r²SCAN's change to the finer mesh in its energy", "charge": 1, "stable_for_fermi_levels_eV": [0.0, 1.1], "net_spin_μB": 0, "structure": "One C lies on a 4-fold site of Si, with 4 Ge at 2.06 to 2.09 Å. One Sb lies on a 4-fold site of Si, with 4 Ge at 2.60 to 2.65 Å. Those two atoms are 3.90 Å apart.", "energy_eV": {"HSE06": -5464.707}, "of_which_Kumagai_Oba_correction_eV": 0.113, "nearest_atoms": ["C -1.38 1.38 0.00", "Sb 1.38 -1.38 0.00", "Ge -0.26 0.26 1.31", "Ge -0.15 2.57 -1.20", "Ge -2.58 2.58 1.21", "Ge -2.57 0.15 -1.21", "Ge -0.07 -2.93 -1.51", "Ge 2.93 0.07 -1.51", "Ge 2.91 -2.91 1.50"]}, {"method": "HSE06, with r²SCAN's change to the finer mesh in its energy", "charge": -1, "stable_for_fermi_levels_eV": null, "net_spin_μB": 0, "structure": "One Ge lies between the sites, with 1 C at 1.95 Å, 2 Si at 2.50 Å, 1 Ge at 2.55 Å and 1 Sb at 3.11 Å. One C lies 0.93 Å from a 4-fold site of Si, with 3 Ge at 1.95 to 1.97 Å. One Sb lies 0.38 Å from a 4-fold site of Si, with 4 Ge at 2.62 to 3.11 Å and 1 C at 2.92 Å. A 4-fold site of Ge is empty, 1.25 Å from the Ge, 2.31 Å from the C and 2.03 Å from the Sb.", "energy_eV": {"HSE06": -5461.926}, "of_which_Kumagai_Oba_correction_eV": 0.072}], "search": {"charges_tried": [-1, 0, 1, 2, 3], "r2SCAN_relaxations_in_the_small_cell": 195, "r2SCAN_relaxations_in_the_main_cell": 11, "HSE06_relaxations": 4}, "host_crystal": {"lattice": "relaxed in r²SCAN", "primitive_cell_Å": ["2.7725 -2.7725 0.0000", "-2.7725 0.0000 -2.7724", "2.7725 2.7725 0.0000"], "atoms_Å": ["Ge 2.7725 2.7725 0.0000", "Si 1.3863 -1.3863 -1.3862"], "static_permittivity_in_r2SCAN_xx_yy_zz": [13.0, 13.0, 13.0], "supercells": {"small": {"atoms": 64, "nearest_image_Å": 11.1}, "main": {"atoms": 216, "nearest_image_Å": 16.6, "matrix": [[3, 6, 3], [3, 0, 3], [3, 0, -3]], "k_point": [0.23, -0.23, -0.25]}, "large": {"atoms": 512, "nearest_image_Å": 22.2}}}, "notes_on_the_results": {"notes_with_values_in_HSE06_unless_they_name_another_method": ["C_Si–Sb_Si(+1) is metastable: in r²SCAN the same atoms are 0.55 eV lower as another defect, which isn't counted and wasn't itself searched. There: One Ge lies 0.35 Å from a 4-fold site of Si, with 1 C at 2.14 Å and 3 Ge at 2.49 Å. One Sb lies on a 4-fold site of Si, with 4 Ge at 2.60 to 2.61 Å. One C lies on a 4-fold site of Ge, with 3 Si at 2.00 to 2.01 Å and 1 Ge at 2.14 Å.", "C_Si(0) is metastable: in r²SCAN the same atoms are 0.65 eV lower as another defect, which isn't counted and wasn't itself searched. There: One Ge lies 0.33 Å from a 4-fold site of Si, with 1 C at 2.15 Å and 3 Ge at 2.49 Å. One C lies on a 4-fold site of Ge, with 3 Si at 2.00 Å and 1 Ge at 2.15 Å. Those two atoms are 2.15 Å apart."]}, "run_times": ["search of many r²SCAN relaxations, four at a time, in the small cell, 8 runs (64 atoms): 399 to 1,324 s each on 16 vCPUs (AMD EPYC).", "r²SCAN relaxation, in the main cell, 13 runs: 5 to 14 s each on one H100.", "HSE06 band edges, in the primitive cell (2 atoms): 12 s on 32 vCPUs (AMD EPYC).", "r²SCAN band edges, in the primitive cell, 2 runs (2 atoms): 7 to 19 s each on 32 vCPUs (AMD EPYC).", "HSE06 relaxation, in the main cell, 5 runs: 10 to 40 s each on one H100.", "r²SCAN single point, in the main cell on 2×2×2 k-points, 8 runs: 7 to 13 s each on one H100.", "r²SCAN single point, in the main cell, 3 runs: 4 to 7 s each on one H100.", "r²SCAN relaxation, in the large cell, 3 runs: 13 to 27 s each on one H100."]}